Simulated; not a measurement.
{"formula": "Ba2MnThSe5", "space_group": "Cmc2_1", "property": "electric field gradients and quadrupole couplings", "method": {"name": "r²SCAN+rVV10", "program": "dft", "known_error": "In our tests on 74 crystals, none a known magnet or with a U, 83 quadrupole couplings lay typically 10% from the measured ones, but small ones can be far off, and in four salts with nearly degenerate d orbitals Fe's Mössbauer splittings were mostly 1.6 to 3 times too large."}, "notes": ["The gradients are for atoms at rest. Vzz is the tensor's principal value of largest size. A coupling is the size of eQVzz/h, for the isotope's tabulated quadrupole moment Q (Stone, IAEA, INDC(NDS)-0833, 2021). A site's number counts its element's sites in the structure's order.", "Spin–orbit coupling is left out, which can move the gradients at and beside Th. In our tests it moved some heavy elements' by next to nothing, and Bi's in Bi₂Se₃ by over half.", "We haven't compared a gradient at Th with measurement, so the known error doesn't cover it.", "The gradients are those of the magnetic state, whose order, uneven filling of the orbitals or slight distortion can give a site a gradient or an asymmetry that the structure's symmetry forbids. Where it makes a site's atoms differ, the largest is given. An NQR line leaves out the hyperfine field of that order, which would split it.", "The remaining notes are on the crystal's structure and ground state.", "Without a U, the gap in r²SCAN+rVV10 of a compound with moments on an open d shell can be several times too narrow.", "r²SCAN+rVV10 can choose the wrong magnetic order, or give one to a crystal that really has none."], "caution": "Some of these results are doubtful; see the notes after them.", "values": {"sites": {"Ba1": {"Vzz_1e21_V_per_m2": 6.59, "asymmetry": 0.76, "isotope": "137Ba", "quadrupole_coupling_size_MHz": 37.6, "highest_NQR_line_MHz": 20.6}, "Ba2": {"Vzz_1e21_V_per_m2": 6.12, "asymmetry": 0.58, "isotope": "137Ba", "quadrupole_coupling_size_MHz": 34.9, "highest_NQR_line_MHz": 18.4}, "Mn": {"Vzz_1e21_V_per_m2": 5.52, "asymmetry": 0.34, "Vzz_axis": "towards a neighbouring Se", "isotope": "55Mn", "quadrupole_coupling_size_MHz": 44.0, "highest_NQR_line_MHz": 12.9}, "Th": {"Vzz_1e21_V_per_m2": 17.4, "asymmetry": 0.75, "isotope": "229Th", "quadrupole_coupling_size_MHz": 1308, "highest_NQR_line_MHz": 361}, "Se1": {"Vzz_1e21_V_per_m2": -6.1, "asymmetry": 0.87}, "Se2": {"Vzz_1e21_V_per_m2": -2.38, "asymmetry": 0.81}, "Se3": {"Vzz_1e21_V_per_m2": 4.44, "asymmetry": 0.47}, "Se4": {"Vzz_1e21_V_per_m2": -4.09, "asymmetry": 0.77}, "Se5": {"Vzz_1e21_V_per_m2": 5.77, "asymmetry": 0.11}}}, "structure": {"cell": {"a": 4.38, "b": 18.58, "c": 13.274}, "sites": [["Ba", "4a", 0, 0.1095, 0], ["Ba", "4a", 0, 0.1217, 0.362], ["Mn", "4a", 0, 0.448, 0.2501], ["Th", "4a", 0, 0.2028, 0.6663], ["Se", "4a", 0, 0.0458, 0.6533], ["Se", "4a", 0, 0.2924, 0.021], ["Se", "4a", 0, 0.3113, 0.3152], ["Se", "4a", 0, 0.3551, 0.6793], ["Se", "4a", 0, 0.4968, 0.9175]], "relaxed_in": "r²SCAN+rVV10", "starting_structure": "a calculated one from the Alexandria database"}, "ground_state": {"method": "r²SCAN+rVV10", "program": "dft", "energy_above_hull_meV_per_atom": 26, "magnetic_order": "antiferromagnetic"}, "notes_on_the_results": {"notes": ["By Löwdin's projections, Mn's d orbitals hold 5.37 electrons, and dxy + dx²−y² − (dxz + dyz)/2 − dz² is +0.08, with z along the axis of Vzz. These counts move charge from anions to cations, so they compare only between sites with like neighbours, and to about 0.03 electron. A positive imbalance makes Vzz more positive, but uneven p orbitals, which aren't counted, often outweigh it.", "Where the asymmetry is near 1, Vzz's sign and axis say little."]}, "run_times": {"this_property": ["r²SCAN+rVV10 single point with electric field gradients (36 atoms, 40 k-points, spin-polarised): 4.5 min on 16 vCPUs (Intel Xeon).", "r²SCAN+rVV10 single point (36 atoms, 40 k-points, spin-polarised): 5.6 min on 16 vCPUs (Intel Xeon).", "Together these used 2.7 vCPU-hours."]}}